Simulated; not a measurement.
{"formula": "Ag4Cu3F10", "space_group": "I4/mmm", "property": "surface energy and work function", "of": {"face": "(1 0 2)", "termination": "CuF2, with AgF at 0.28 Å, AgF at 0.51 Å, CuF2 at 0.82 Å and AgF at 1.14 Å beneath it as cut"}, "method": {"name": "r²SCAN on a slab", "program": "dft", "known_error": "In our r²SCAN tests on four faces of Fe and Ni, work functions were 0.25 to 1.0 eV too low, and Fe's mean surface energy matched measurement; other magnets' are untested."}, "notes": ["The slab was started in the crystal's magnetic order, and no other was tried at the face.", "The surface stress is rough: in our test on one face of a metal, it went from 0.8 to 1.9 N/m with the mesh and the thickness.", "The moments are sizes, for each element's outermost atoms, however deep those lie. Each is within a sphere whose radius is about 0.4 of its atom's shortest bond, so a change in that bond at the face changes the value by that alone.", "The cut breaks 28.1 Ag–F (2.63 to 2.82 Å) and 7.0 Cu–F (1.93 to 1.98 Å) bonds per nm², for the two new faces together.", "The slab is bare and stoichiometric. A learned potential (PET-OMat) chose its cut and starting positions, from which r²SCAN relaxed it, with its middle held. A reconstruction may have been missed, and no other thickness was tried.", "The remaining notes are on the crystal's structure and ground state.", "Without a U, r²SCAN can turn an insulating oxide or halide with moments into a metal.", "r²SCAN can give a metal moments that are too large, or that the real one lacks, and can choose the wrong order."], "caution": "Some of these results are doubtful; see the notes after them.", "structure": {"cell": {"a": 3.969, "c": 27.581}, "sites": [["Ag", "4e", 0, 0, 0.2962], ["Ag", "4e", 0, 0, 0.4297], ["Cu", "2a", 0, 0, 0], ["Cu", "4e", 0, 0, 0.1432], ["F", "4c", 0, 0.5, 0], ["F", "4e", 0, 0, 0.0731], ["F", "4e", 0, 0, 0.2137], ["F", "8g", 0, 0.5, 0.1414]], "relaxed_in": "r²SCAN", "starting_structure": "a calculated one from the Alexandria database", "slab": {"atoms": 102, "thickness_A": 11.4, "surface_cell": {"a": 3.97, "b": 28.7, "gamma": 90.0}}}, "values": {"surface_energy_J_per_m2": 0.45, "work_function_eV": 5.51, "tensile_surface_stress_averaged_over_directions_N_per_m": 0.5, "outer_atoms_move_out_from_slab_middle_A": {"Cu": -0.61, "F": {"least": -0.61, "greatest": -0.12}}, "moment_within_spheres_of_topmost_atoms_μB": {"Cu": 0.59}, "their_moment_within_spheres_in_the_crystal_μB": {"Cu": 0.79}}, "ground_state": {"method": "r²SCAN", "program": "dft", "energy_above_hull_meV_per_atom": 49, "magnetic_order": "ferromagnetic", "kind_of_order_is_decided_in_this_method": false}, "notes_on_the_results": {"notes": ["Relaxing moves F atoms by up to 2.1 Å, so the values are of a face that has rearranged, and may no longer end as it was cut.", "The remaining notes are on the crystal's structure and ground state.", "The magnetic order is undecided, since the lowest states are too close to rank with confidence.", "The Cu ions lie on a symmetry axis and, by a rough count from the net moment, may have their d level partly filled, and no run started from a Jahn–Teller distortion that alternates from ion to ion. So r²SCAN could have missed a gap that needs such a distortion, or an order of the orbitals or charges."]}, "run_times": {"this_property": ["The learned potential PET-OMat, first guess at the structure, which DFT may not use (17 atoms): 9 s on 4 vCPUs (Intel Xeon).", "The learned potential PET-OMat, screening and relaxations of candidate slabs, 6 runs: from 9 s (at most 96 atoms) to 6.9 min (at most 96 atoms, 10 faces) on 16 vCPUs, summing to 17 min.", "r²SCAN relaxation in a fixed cell, 6 runs (spin-polarised, cell with vacuum): from 15 s (17 atoms, 100 k-points, 4 steps) to 9.7 min (51 atoms, 30 k-points, 8 steps) on 16 vCPUs, summing to 29 min.", "r²SCAN single point, 9 runs (spin-polarised): from 15 s (17 atoms, 196 k-points, cell with vacuum) to 8.1 min (102 atoms, 28 k-points, cell with vacuum) on 16 vCPUs, summing to 24 min.", "Together these used 19 vCPU-hours.", "These runs were for 6 cuts of its faces together."]}}